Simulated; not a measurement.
{"series": "Splitting the dimer of M(iPr)4, in the gas", "what_changes": "the central atom, M", "about": "These values are gathered from the members' own records, and the series may have further members that aren't given here. A pair of members is compared in the methods that have both. The methods disagree on it if two put it in opposite orders, each by more than any stated margin, and it's otherwise too close to tell if one is within that margin. Signs are counted likewise. A percentage is null where the mean size is within the margin. Agreement between methods doesn't show that they're right.", "quantities": [{"quantity": "the reaction's enthalpy at 298 K, in kJ/mol", "methods_and_checks": ["Single points, in Gaussian bases, on PBE0-D3(BJ) structures, with shared vibrational and spin–orbit terms. CCSD(T) is in a triple-zeta basis, with MP2's correction to quadruple zeta. A member may never have been made. The check that follows covers only the members that are marked as within it. On 20 measured enthalpies of splitting dimers (halides of Li, Na, K, Al, Ga, In, Sn and Fe, and Al2Me6), ωB97M-V is off by a mean of 5 kJ/mol (3.1%), and passes the marks that were set beforehand."], "members": [{"member": "Ti(iPr)4", "note": "The lowest dimer found is a loose pair, with no bonded bridge.", "ωB97M-V": 24.3, "PBE0-D3(BJ)": 24.6, "r²SCAN-D4": 18.8, "ωB97M(2)": 21.4}, {"member": "Zr(iPr)4", "note": "The lowest dimer found is a loose pair, with no bonded bridge.", "ωB97M-V": 34.3, "PBE0-D3(BJ)": 32.9, "r²SCAN-D4": 26.4, "ωB97M(2)": 30.4}, {"member": "Hf(iPr)4", "note": "The lowest dimer found is a loose pair, with no bonded bridge.", "ωB97M-V": 34.8, "PBE0-D3(BJ)": 31.6, "r²SCAN-D4": 24.3, "ωB97M(2)": 32.5}, {"member": "V(iPr)4", "note": "The lowest dimer found is a loose pair, with no bonded bridge. In ωB97M-V, [V(iPr)4]2 is a mixture of spins (⟨S²⟩ is 1.05, against 0.00 for a pure singlet), and its energy isn't corrected for that. In ωB97M-V the triplet of [V(iPr)4]2 is only 0 kJ/mol higher, which is too little to be sure of its spin.", "ωB97M-V": 18.0, "PBE0-D3(BJ)": 17.3, "r²SCAN-D4": 14.8, "ωB97M(2)": 15.4}], "agreement": {"margin": 4.0, "all methods": {"on_each_member's_sign": {"agree": 4, "disagree": 0}, "on_each_pair's_order": {"agree": 4, "disagree": 0, "too_close_to_tell": 2}}, "PBE0-D3(BJ) against ωB97M-V": {"on_each_member's_sign": {"agree": 4, "disagree": 0}, "on_each_pair's_order": {"agree": 5, "disagree": 0, "too_close_to_tell": 1}, "mean_difference": -1.25, "mean_absolute_difference_as_percent_of_the_mean_size": 5.0, "mean_absolute_difference_in_changes_between_members_as_percent_of_their_mean_size": 18.5}, "r²SCAN-D4 against ωB97M-V": {"on_each_member's_sign": {"agree": 4, "disagree": 0}, "on_each_pair's_order": {"agree": 4, "disagree": 0, "too_close_to_tell": 2}, "mean_difference": -6.77, "mean_absolute_difference_as_percent_of_the_mean_size": 24.3, "mean_absolute_difference_in_changes_between_members_as_percent_of_their_mean_size": 40.2}, "ωB97M(2) against ωB97M-V": {"on_each_member's_sign": {"agree": 4, "disagree": 0}, "on_each_pair's_order": {"agree": 5, "disagree": 0, "too_close_to_tell": 1}, "mean_difference": -2.92, "mean_absolute_difference_as_percent_of_the_mean_size": 10.5, "mean_absolute_difference_in_changes_between_members_as_percent_of_their_mean_size": 8.4}}}]}